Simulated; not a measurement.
{"formula": "Cu2ZnGeS4", "space_group": "I-4", "property": "relaxed structure and ground state", "method": {"name": "r²SCAN", "program": "ABINIT 10.8.3", "in_general": "The crystal is relaxed with density functional theory in ABINIT, a plane-wave PAW code, using r²SCAN, a meta-GGA functional, with spin. DFT starts from a learned potential's guess (PET-MAD or PET-OMat) where that lies near the starting structure, and from the starting structure too where the guess goes far. A few collinear magnetic orders are tried wherever a moment survives, and the relaxation keeps the starting symmetry unless such an order lowers it. All this is at 0 K, for perfectly ordered crystals, without zero-point energy, spin–orbit coupling, a Hubbard U or long-range dispersion forces. ABINIT's PAW files are the JTH set, which was made with PBE."}, "structure": {"cell": {"a": 5.312, "c": 10.541}, "sites": [["Cu", "2a", 0, 0, 0], ["Cu", "2c", 0, 0.5, 0.25], ["Zn", "2b", 0, 0, 0.5], ["Ge", "2d", 0, 0.5, 0.75], ["S", "8g", 0.2427, 0.2499, 0.8731]], "relaxed_in": "r²SCAN", "starting_structure": "a calculated one from the Materials Cloud three-dimensional crystals database, as copied in the data set Massive Atomic Diversity", "before_relaxation": {"space_group": "I-4", "cell": {"a": 5.267, "c": 10.484}, "sites": [["Cu", "2a", 0, 0, 0], ["Cu", "2c", 0, 0.5, 0.25], ["Zn", "2b", 0, 0, 0.5], ["Ge", "2d", 0, 0.5, 0.75], ["S", "8g", 0.2442, 0.2461, 0.8736]]}}, "values": {"volume_Å3_per_atom": 18.59, "density_g_per_cm3": 4.39, "formation_energy_eV_per_atom": -0.564, "band_gap_eV": 0.95, "least_direct_gap_eV": 0.95, "magnetic_order": "none"}, "notes_on_the_results": {"notes": ["Relaxed Cu₂ZnGeS₄: space group I-4, 8 atoms in the primitive cell, 18.59 Å³ per atom, 4.39 g/cm³", "Neighbours: Cu1 has 4 S at 2.28 Å [CuS₄ tetrahedron]. Cu2 has 4 S at 2.31 Å [CuS₄ tetrahedron]. Zn has 4 S at 2.33 Å [ZnS₄ tetrahedron]. Ge has 4 S at 2.26 Å [GeS₄ tetrahedron]. S has 1 Ge at 2.26 Å, 2 Cu at 2.28 and 2.31 Å and 1 Zn at 2.33 Å. The shortest Cu–Cu distance is 3.74 Å, Cu–Zn 3.74 Å, Cu–Ge 3.74 Å and Zn–Ge 3.74 Å.", "Formation energy: −0.564 eV per atom, from fcc Cu (space group Fm-3m), hcp Zn (space group P6_3/mmc), Ge (space group Fd-3m) and orthorhombic S₈ (space group Fddd).", "Magnetism: no moments survive from a start with parallel spins.", "Band gap (r²SCAN): 0.95 eV, direct, at Γ."]}, "run_times": {"this_calculation": ["ABINIT, r²SCAN single point, 2 runs (8 atoms): 2.5 min (128 k-points) and 2.8 min (32 k-points, spin-polarised, light settings) on 16 vCPUs (AMD EPYC).", "The learned potential PET-OMat, finite-difference Hessian to precondition DFT's relaxation (8 atoms): 12 s on 4 vCPUs (Intel Xeon).", "ABINIT, r²SCAN relaxation (8 atoms, 75 k-points, 2 steps): 3.3 min on 16 vCPUs (AMD EPYC).", "ABINIT, r²SCAN single point with band energies (8 atoms, 128 k-points, bands at 129 k-points): 4.4 min on 16 vCPUs (AMD EPYC).", "Together these used 3.5 vCPU-hours."]}}